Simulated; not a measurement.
{"formula": "C14H9O10S2Yb", "space_group": "P-1", "property": "Bader charges", "method": {"name": "r²SCAN+rVV10, with Bader's analysis of the density", "program": "our DFT code", "known_error": "In our tests on over 100 crystals, our DFT code's and VASP's mean charges of an element differed by 0.01 e in the median, and by about 0.3 e at most, in perchlorates, where our DFT code's match a calculation with all the electrons."}, "notes": ["Sites are numbered by element in the order of the structure's list, and are given only where an element's atoms differ by 0.05 e or more.", "A Bader charge is not an oxidation state: in a salt it's usually smaller, and in an alloy it also counts how the atoms share the space.", "Our own script averages the atoms' charges, and gives any maximum of the density on a bond between two like atoms of a non-metal or metalloid to those atoms.", "The values leave out spin–orbit coupling.", "The remaining notes are on the crystal's structure and ground state.", "r²SCAN binds trivalent Yb too weakly, by about 0.6 eV for each Yb atom beyond its usual error, and divalent YbCl₂ by 0.4, in our tests against measurement. It also puts Yb's filled 4f levels too high, which narrows the gap of a compound of divalent Yb or closes it.", "Beside the open 4f shell of trivalent Ce, Eu or Yb, the gap in r²SCAN+rVV10 usually opens at the 4f levels, and was 4 to 8 times too narrow in our tests on five oxides.", "r²SCAN+rVV10 can choose the wrong magnetic order, or give one to a crystal that really has none."], "caution": "The crystal's structure or ground state is in some doubt; see the notes after the results.", "structure": {"cell": {"a": 7.289, "b": 7.838, "c": 13.235, "alpha": 87.66, "beta": 87.92, "gamma": 85.13}, "sites": [["Yb", "2i", 0.1702, 0.3236, 0.4856], ["H", "2i", 0.0094, 0.3172, 0.2217], ["H", "2i", 0.028, 0.7658, 0.226], ["H", "2i", 0.1662, 0.5998, 0.6129], ["H", "2i", 0.2045, 0.7665, 0.0631], ["H", "2i", 0.2952, 0.6316, 0.9335], ["H", "2i", 0.3546, 0.0104, 0.3999], ["H", "2i", 0.4792, 0.0795, 0.7737], ["H", "2i", 0.461, 0.6306, 0.7682], ["H", "2i", 0.4883, 0.8616, 0.605], ["C", "2i", 0.0074, 0.0408, 0.2327], ["C", "2i", 0.0498, 0.1959, 0.1871], ["C", "2i", 0.0612, 0.8855, 0.1888], ["C", "2i", 0.1479, 0.1963, 0.095], ["C", "2i", 0.161, 0.8865, 0.0975], ["C", "2i", 0.1917, 0.3621, 0.0465], ["C", "2i", 0.2045, 0.0404, 0.0502], ["C", "2i", 0.2917, 0.3579, 0.9469], ["C", "2i", 0.3109, 0.0365, 0.9529], ["C", "2i", 0.3338, 0.5112, 0.8983], ["C", "2i", 0.3459, 0.202, 0.9016], ["C", "2i", 0.4275, 0.511, 0.8053], ["C", "2i", 0.4384, 0.2011, 0.8076], ["C", "2i", 0.4775, 0.3554, 0.7602], ["O", "2i", 0.0234, 0.11, 0.4194], ["O", "2i", 0.0771, 0.54, 0.5793], ["O", "2i", 0.1507, 0.1285, 0.6208], ["O", "2i", 0.146, 0.4971, 0.0872], ["O", "2i", 0.2714, 0.8333, 0.6588], ["O", "2i", 0.3155, 0.4907, 0.3687], ["O", "2i", 0.298, 0.8027, 0.3707], ["O", "2i", 0.3711, 0.9007, 0.9167], ["O", "2i", 0.3823, 0.1269, 0.4134], ["O", "2i", 0.4321, 0.3674, 0.5679], ["S", "2i", 0.1082, 0.9526, 0.6477], ["S", "2i", 0.4162, 0.6454, 0.3622]], "relaxed_in": "r²SCAN+rVV10", "starting_structure": "a measured one from the Crystallography Open Database"}, "values": {"mean_charges_e": {"Yb": 2.3, "H": 0.29, "C": 0.11, "O": -1.34, "S": 3.42}, "charges_of_unlike_sites_e": {"H1": 0.12, "H2": 0.12, "H3": 0.59, "H4": 0.13, "H5": 0.13, "H6": 0.65, "H7": 0.12, "H8": 0.13, "H9": 0.65, "C1": -0.18, "C2": 0.0, "C3": 0.01, "C4": -0.02, "C5": -0.01, "C6": 1.03, "C7": -0.03, "C8": -0.03, "C9": 1.02, "C10": 0.0, "C11": -0.02, "C12": 0.0, "C13": 0.01, "C14": -0.18, "O1": -1.41, "O2": -1.3, "O3": -1.42, "O4": -1.17, "O5": -1.4, "O6": -1.42, "O7": -1.4, "O8": -1.17, "O9": -1.28, "O10": -1.42}, "mean_basin_volumes_Å3": {"Yb": 12.3, "H": 4.6, "C": 9.9, "O": 17.0, "S": 5.0}}, "ground_state": {"method": "r²SCAN+rVV10", "program": "our DFT code", "energy_above_hull_meV_per_atom": 189, "magnetic_order": "antiferromagnetic", "kind_of_order_is_decided_in_this_method": false}, "notes_on_the_results": {"notes": ["The remaining notes are on the crystal's structure and ground state.", "Its volume ends 5% smaller than in the measured structure from which it began.", "The magnetic order is undecided, since the lowest states are too close to rank with confidence."]}, "run_times": {"this_property": ["Our DFT code, r²SCAN+rVV10 single point with Bader charges (72 atoms, 60 k-points, spin-polarised): 11 min on 16 vCPUs (AMD EPYC)."]}}